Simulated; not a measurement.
{"formula": "MgAg3", "space_group": "I4/mmm", "property": "orbital make-up of the electronic states", "method": {"name": "r²SCAN, with Löwdin's projections of the states", "program": "our DFT code", "known_error": "In our tests on 61 crystals, our DFT code and VASP agreed within 0.05 eV on a centre and 1 point on a share nine times in ten, but another choice of orbitals often changes a share by 10 to 60% of itself, and typically moves a centre by 0.1 eV, or by 0.3 for an early metal's d and 0.7 for a metal's p."}, "notes": ["Our DFT code projects the states on free atoms' orbitals, made orthogonal by Löwdin's method, and our own script averages over energy, so counts and shares are approximate.", "A shell's centre is the mean energy of the middle 80% of its filled states, over all its element's atoms, and its marks are the means around their 10% and 90% points. Its count includes its share of the bonds, so a formally empty shell has one too.", "Energies are from the Fermi level, and states are counted down to −12 eV. A shell may have gaps between its marks, so its centre is a mean and needn't be a level. Weight in a distant band can pull a mark far out, and the centre too.", "Densities of states are of both spins, and are converged to about 5%, except beside narrow peaks and in dips. Those at the Fermi level are averaged over about 0.1 eV, so beside a steep edge they take in its tail."], "caution": "Some of these results are doubtful; see the notes after them.", "structure": {"cell": {"a": 4.123, "c": 8.214}, "sites": [["Mg", "2a", 0, 0, 0], ["Ag", "2b", 0, 0, 0.5], ["Ag", "4d", 0, 0.5, 0.25]], "relaxed_in": "r²SCAN", "starting_structure": "a calculated one from the Materials Project"}, "values": {"filled_shells": {"Ag 4d": {"electrons_per_atom": 9.9, "centre_eV": -5.08, "lower_mark_eV": -6.2, "upper_mark_eV": -3.9}}, "states_at_the_fermi_level_per_eV_per_atom": 0.27, "mean_states_per_eV_per_atom_in_ranges_from_the_fermi_level": {"−1.5 to 0 eV": 0.27, "−0.3 to 0 eV": 0.28, "0 to 0.3 eV": 0.27, "0 to 1.5 eV": 0.26}, "shares_at_the_fermi_level_percent": {"Ag 4d": 9, "the rest": 91}, "states_at_the_fermi_level_per_eV_per_atom_of_its_element": {"Ag 4d": 0.034}}, "ground_state": {"method": "r²SCAN", "program": "our DFT code", "energy_above_hull_meV_per_atom": 0, "magnetic_order": "none"}, "notes_on_the_results": {"notes": ["Within 1.5 eV of the Fermi level the density of states, per eV and atom and averaged over about 0.1 eV, is highest (0.29) at +0.95 eV. Within 1.5 eV of the Fermi level it is lowest (0.20) at the upper end of that range.", "The rest of the states lies in shells that aren't named, such as most elements' outer s, or in no orbital, as between the atoms. At the Fermi level it is so large that the named shells are a poor description. Most metals' empty p shells aren't projected on, so their neighbours' counts and shares take in part of that weight."]}, "run_times": {"this_property": ["Our DFT code, r²SCAN single point with density of states (4 atoms, 10×10×10 k-mesh, 18×18×18 k-mesh for the density of states): 38 s on 4 vCPUs (Intel Xeon)."]}}